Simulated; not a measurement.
{"formula": "Li2B3O4F3", "space_group": "P2_12_12_1", "property": "band gap under pressure", "method": {"name": "r²SCAN, from cells of slightly less and more volume with the shape and atoms relaxed, at 0 K", "program": "dft", "known_error": "In our tests of r²SCAN on nine mostly stiff crystals without moments, the gap's dE/d ln V was on average 1.0 eV from the measured one and its dE/dP 7 meV per GPa, though a soft crystal's error per GPa can be many times that."}, "notes": ["The remaining notes are on the crystal's structure and ground state.", "The gap in r²SCAN is typically 20 to 30% too narrow, by our tests."], "structure": {"cell": {"a": 4.848, "b": 8.741, "c": 12.287}, "sites": [["Li", "4a", 0.0856, 0.1457, 0.1031], ["Li", "4a", 0.1697, 0.208, 0.5706], ["B", "4a", 0.0181, 0.921, 0.2689], ["B", "4a", 0.0877, 0.1809, 0.3401], ["B", "4a", 0.0934, 0.4684, 0.0381], ["O", "4a", 0.0296, 0.626, 0.0582], ["O", "4a", 0.0441, 0.3662, 0.1293], ["O", "4a", 0.0445, 0.8271, 0.1812], ["O", "4a", 0.0584, 0.0736, 0.2511], ["F", "4a", 0.0651, 0.9163, 0.5537], ["F", "4a", 0.126, 0.5477, 0.5046], ["F", "4a", 0.1208, 0.7915, 0.854]], "relaxed_in": "r²SCAN", "starting_structure": "a calculated one from the Materials Project"}, "values": {"gap_slope_with_pressure_meV_per_GPa": 112, "gap_slope_with_log_volume_eV": -2.93, "least_direct_gap_slope_with_log_volume_eV": -3.49, "hydrostatic_bulk_modulus_GPa": 26.1}, "ground_state": {"method": "r²SCAN", "program": "dft", "energy_above_hull_meV_per_atom": 0, "band_gap_eV": 7.26, "magnetic_order": "none"}, "notes_on_the_results": {"notes": ["With 2% less and more volume (steps of 0.02 in ln V), and the shape and atoms relaxed, the pressure changes by +0.54 and −0.50 GPa, which is a bulk modulus of 26.1 GPa. Each 1% of volume changes a by 0.72%, b by 0.02% and c by 0.26%.", "The r²SCAN gap changes by +58 meV when squeezed and by −59 meV when stretched, so dE/d ln V is −2.93 eV and dE/dP is 112.4 meV per GPa.", "The least direct gap changes by +70 meV when squeezed and by −69 meV when stretched, so its dE/d ln V is −3.49 eV and its dE/dP is 133.6 meV per GPa."]}, "run_times": {"this_property": ["r²SCAN relaxation in a fixed cell, 6 runs (48 atoms, 96 k-points): from 35 s (3 steps) to 2.6 min (6 steps) on 16 vCPUs, summing to 8.6 min.", "r²SCAN single point with band energies, 3 runs (48 atoms, 24 k-points, bands at 27 k-points): 14 to 20 s each on 16 vCPUs, summing to 49 s.", "Together these used 2.5 vCPU-hours."]}}